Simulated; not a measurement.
{"formula": "K2CuNbS4", "space_group": "Fddd", "property": "relaxed structure and ground state", "method": {"name": "optB88-vdW", "program": "VASP 6.6.1", "in_general": "The crystal is relaxed with density functional theory in VASP, a plane-wave PAW code, using optB88-vdW, a nonlocal van der Waals functional, with spin. DFT starts from a learned potential's guess (PET-MAD or PET-OMat) where that lies near the starting structure, and from the starting structure too where the guess goes far. A few collinear magnetic orders are tried wherever a moment survives, and the relaxation keeps the starting symmetry unless such an order lowers it. All this is at 0 K, for perfectly ordered crystals, without zero-point energy, spin–orbit coupling or a Hubbard U. VASP gives the energies, forces and stresses, and our own optimiser moves the atoms and the cell, with the stress corrected for the finite cutoff."}, "structure": {"origin_choice": 2, "cell": {"a": 5.565, "b": 12.995, "c": 22.889}, "sites": [["K", "16g", 0.125, 0.125, 0.446], ["Cu", "8a", 0.125, 0.125, 0.125], ["Nb", "8b", 0.125, 0.125, 0.625], ["S", "32h", 0.1171, 0.2722, 0.9318]], "relaxed_in": "optB88-vdW", "starting_structure": "a measured one from the Crystallography Open Database", "before_relaxation": {"space_group": "Fddd", "origin_choice": 2, "cell": {"a": 5.585, "b": 13.132, "c": 23.126}, "sites": [["K", "16g", 0.125, 0.125, 0.4465], ["Cu", "8a", 0.125, 0.125, 0.125], ["Nb", "8b", 0.125, 0.125, 0.625], ["S", "32h", 0.1139, 0.274, 0.931]]}}, "values": {"volume_Å3_per_atom": 25.86, "density_g_per_cm3": 2.91, "formation_energy_eV_per_atom": -1.171, "band_gap_eV": 1.97, "least_direct_gap_eV": 2.14, "magnetic_order": "none"}, "measured": ["Measured at an unlisted temperature: a = 5.585 Å, b = 13.132 Å and c = 23.126 Å (Zeitschrift für Kristallographie 211, 931, 1996; COD 8103944). The relaxed volume is 2.4% smaller. In the measured cell, the relaxed fractional coordinates put every atom within 0.04 Å of its measured place."], "notes_on_the_results": {"notes": ["Relaxed K₂CuNbS₄: space group Fddd, 16 atoms in the primitive cell, 25.86 Å³ per atom, 2.91 g/cm³", "Neighbours: K has 8 S at 3.36 to 3.50 Å. Cu has 4 S at 2.35 Å and 2 Nb at 2.78 Å [CuS₄ tetrahedron, angles 105 to 113°]. Nb has 4 S at 2.30 Å and 2 Cu at 2.78 Å [NbS₄ tetrahedron]. S has 1 Nb at 2.30 Å, 1 Cu at 2.35 Å (Nb–S–Cu 73°) and 4 K at 3.36 to 3.50 Å. The shortest K–Cu distance is 3.89 Å and K–Nb 3.89 Å.", "Formation energy: −1.171 eV per atom, from bcc K (space group Im-3m), fcc Cu (space group Fm-3m), bcc Nb (space group Im-3m) and orthorhombic S₈ (space group Fddd).", "Magnetism: no moments survive from a start with parallel spins.", "Band gap (optB88-vdW): 1.97 eV, indirect, from a point near k = (0.47, 0, 0) to a point near k = (0, 0, 0.67). The least direct gap is 2.14 eV, at a point near k = (0.47, 0, 0). Here k is in the reciprocal axes of the conventional cell."]}, "run_times": {"this_calculation": ["VASP, optB88-vdW single point, 2 runs (16 atoms): 48 s (15 k-points, spin-polarised, light settings) and 3.0 min (81 k-points) on 32 vCPUs.", "The learned potential PET-OMat, finite-difference Hessian to precondition DFT's relaxation (16 atoms): 9 s on 4 vCPUs (AMD EPYC).", "VASP, optB88-vdW relaxation (16 atoms, 15 k-points, 6 steps): 5.0 min on 32 vCPUs (Intel Xeon).", "VASP, optB88-vdW single point with band energies (16 atoms, 20 k-points, bands at 85 k-points): 3.0 min on 32 vCPUs (Intel Xeon).", "Together these used 6.3 vCPU-hours."]}}